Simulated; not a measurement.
{"step": "chain-C6* → CCCCC* + C*", "abbreviations": {"chain-C6": "a chain of bare carbon atoms, C6"}, "face": "Mo₃Si(110)", "about": "Part of a survey of atoms and small clusters of C, B, Si and P, some with N or O, which a precursor or co-reactant might leave in the thermal atomic layer deposition of Mo3Si on itself. The slab was cut from the crystal at rev-vdW-DF2's lattice (a = 4.891 Å), and is 6.7 Å thick, with its lowest 44% of atoms held and Si outermost. In rev-vdW-DF2 it had the lowest surface energy of 15 endings of 5 low-index faces that aren't polar, each in its smallest cell, at chemical potentials midway between those of the film's equilibria with its two neighbouring solids. In rev-vdW-DF2's tests of this slab with Cl, CO and an adatom, a finer k-mesh than the energies' moved an energy of adsorption by up to 0.008 eV (0.5%), a wider cell (where the site was the same) by 0.005 eV (0.3%), and more held layers by 0.05 eV (3.1%), where the percentages are of those energies' mean size.", "method": "Plane-wave PAW DFT in our DFT code. rev-vdW-DF2 made the structures and vibrations, from starts that learned potentials proposed, and r²SCAN+rVV10, optB88-vdW and RPBE are single points on those structures. optB88-vdW is close kin to rev-vdW-DF2, so their agreement shows little, and RPBE has no dispersion, so it binds large fragments too weakly. A star marks what is adsorbed. Each fragment is alone in its cell on a clean face, where a film that grows is crowded and rough. Energies are electronic, with no zero-point energy unless they say so. The slab is Mo48Si24, with its lowest 32 atoms held, in a cell of 1.35 nm² by 20 Å, with a dipole correction. Its k-mesh is 2×2 shifted for structures and 3×3 shifted for energies, which are extrapolated from a Gaussian smearing of 0.2 eV. Each energy had a search for lower electronic states. rev-vdW-DF2's also tested for a magnet, and the other methods have spin only where it found one. Wavenumbers are with the slab held still, so by the reduced mass the stretch of a bond to one of its atoms is too low, by up to about half where that atom is much the lighter. Reactants and products are each at their lowest found, and apart, from runs that aren't among those timed here. Atoms count as bonded within 1.22 times the sum of their covalent radii plus 0.1 Å, and hollows of different stacking aren't told apart.", "search": "The learned potential PET-MAD began 18 scans and 40 guesses with the bonds half made, and refined the lowest, which it also tried at 24 other places. Another learned potential climbed from 32 copies of the lowest tops. DFT tried 3 of the lowest paths, and a lower one may exist. Moves between sites and conformers are taken to be faster than the step. One calculator jumped between all these structures, which is the likely cause of any warning on its trajectory's energy.", "known_errors": ["Against 15 barriers of small molecules on Ru, Rh, Ir and NiAl, derived from measurements (three are those of functionals that match molecular beams, one of them RPBE), the mean absolute error was 0.41 eV (46% of the mean size) in rev-vdW-DF2, 0.50 (55%) in r²SCAN+rVV10, 0.35 (39%) in optB88-vdW and 0.16 (18%) in RPBE. On average rev-vdW-DF2 put the 7 from the gas 0.56 eV (77%) too low, the 5 splittings on the surface 0.29 eV (31%) too low and the 3 recombinations 0.28 eV (22%) too high. In rev-vdW-DF2, 29 differences between them of over 0.2 eV (0.87 on average) were 58% off, and 86% had the right sign. So rev-vdW-DF2 missed our pass mark (0.2 eV and 25%, with differences under 50% off and 85% right in sign). RPBE met it. Trends between faces are barely tested. No measured case had a halogen, a precursor or a large ligand, or was on Mo or a silicide.", "No measured case had B, Si, P, a bare cluster or a C–C scission, and the error in an energy of formation grows with each atom.", "A random 162 steps were searched again on PET-MAD alone, about three times as hard and from another seed. In rev-vdW-DF2 its top was over 0.1 eV lower (about 14% of a typical barrier) in 24, and that much higher in 11. Only 10 of the lower ones were converged saddles that lead to the products, and those were at most 0.5 eV lower.", "As a test of the program alone, VASP made r²SCAN+rVV10 single points on the same structures for 1099 steps of smaller fragments without spin. Its barriers differed from our DFT code's by a mean 0.004 eV (0.6% of their mean size), and by at most 0.03."], "outcome": "The top is a saddle that was converged on DFT's forces, with a negative curvature along its mode. DFT relaxations from its two sides gave the structures before and after it. Those could stop at 0.05 eV/Å, so either may be a shelf and no true minimum.", "top_above_the_reactants_eV": {"rev-vdW-DF2": 1.03, "r²SCAN+rVV10": 1.05, "optB88-vdW": 1.06, "RPBE": 1.06, "range": "0.03 eV, 3% of their mean size (0.03 eV without RPBE)"}, "reaction_energy_eV": {"rev-vdW-DF2": 0.52, "r²SCAN+rVV10": 0.5, "optB88-vdW": 0.5, "RPBE": 0.49, "range": "0.03 eV, 6% of their mean size (0.02 eV without RPBE)", "signs": "agree"}, "rates": {"about": "By transition-state theory, at kT/h over the highest in free energy of the top and the two sides, with no tunnelling, diffusion or count of equivalent paths. Where two fragments meet, a constant is per site, and is to be multiplied by both coverages. The adsorbate's atoms vibrate harmonically on a rigid slab, with imaginary modes and those under 50 cm⁻¹ raised to that, which understates the entropy of what is loosely bound.", "°C": [200, 300, 400], "forward": {"rev-vdW-DF2_zero_point_change_to_the_top_eV": -0.06, "rev-vdW-DF2_prefactor_over_the_top_at_300_°C_per_s": "1.5e+13", "log10_rate_constant_per_s": {"rev-vdW-DF2": [2.7, 4.6, 6.0], "r²SCAN+rVV10": [2.6, 4.5, 5.9], "optB88-vdW": [2.4, 4.4, 5.7], "RPBE": [2.5, 4.4, 5.8], "range": [0.3, 0.2, 0.3], "range_without_RPBE": [0.3, 0.2, 0.3]}}, "backward": {"rev-vdW-DF2_zero_point_change_to_the_top_eV": -0.02, "rev-vdW-DF2_prefactor_over_the_top_at_300_°C_per_s": "6.8e+12", "log10_rate_constant_per_s": {"rev-vdW-DF2": [7.6, 8.5, 9.2], "r²SCAN+rVV10": [7.2, 8.2, 8.9], "optB88-vdW": [7.0, 8.1, 8.8], "RPBE": [7.0, 8.0, 8.8], "range": [0.6, 0.5, 0.4], "range_without_RPBE": [0.6, 0.4, 0.4]}}}, "in_rev-vdW-DF2": {"apart": {"chain-C6*": "C to 2 Mo and 1 Si (×3); C to 1 Mo and 1 Si (×2); C to 3 Mo", "C*": "C to 3 Mo and 1 Si", "CCCCC*": "C to 2 Mo and 1 Si (×3); C to 1 Mo and 1 Si; C to 3 Mo"}, "along_the_path": {"before": {"eV_against_the_top_on_the_structures_mesh": -0.98, "parting_C5–C6_Å": 1.44, "bonded": "C to 2 Mo and 1 Si (×2); C to 3 Mo; C to 1 Mo and 1 Si (×2); C to 3 Mo and 1 Si"}, "top": {"eV_against_the_top_on_the_structures_mesh": 0.0, "parting_C5–C6_Å": 2.11, "bonded": "C to 2 Mo and 1 Si (×3); C to 3 Mo; C to 1 Mo and 1 Si; C to 3 Mo and 1 Si"}, "after": {"eV_against_the_top_on_the_structures_mesh": -0.49, "parting_C5–C6_Å": 2.98, "bonded": "C to 2 Mo and 1 Si (×3); C to 3 Mo; C to 1 Mo and 1 Si; C to 2 Mo and 2 Si"}}, "at_the_top": {"bonds_to_the_slab_Å": {"C1–Si(s)": [1.77], "C1–Mo(s)": [2.26, 2.29], "C2–Mo(s)": [2.15, 2.5, 2.59], "C3–Si(s)": [1.93], "C3–Mo(s)": [2.35], "C4–Si(s)": [1.95], "C4–Mo(s)": [2.5, 2.62], "C5–Si(s)": [1.86], "C5–Mo(s)": [2.19, 2.23], "C6–Si(s)": [2.02], "C6–Mo(s)": [2.06, 2.12, 2.24]}, "own_bonds_Å": {"C1–C2": 1.34, "C2–C3": 1.42, "C3–C4": 1.45, "C4–C5": 1.42}, "bader_charge_e": -5.11, "bader_charges_e": {"C1": -1.16, "C2": -0.39, "C3": -0.7, "C4": -0.63, "C5": -1.06, "C6": -1.18}, "work_function_eV": {"clean": 4.7, "with_it": 4.77}, "d_band_centre_of_the_bonded_atoms_when_clean_eV": -0.35, "largest_move_of_a_slab_atom_Å": 0.36, "wavenumbers_cm-1": "240i 271 285 323 356 370 408 452 481 507 542 551 585 717 1023 1146 1306 1573", "structure_Å": "C1 0.00 0.00 0.56; C2 -0.91 0.98 0.61; C3 -1.00 2.39 0.78; C4 -2.36 2.87 0.68; C5 -2.71 4.22 0.45; C6 -4.79 4.08 0.13; Mo(s) 0.58 0.73 -1.49; Mo(s) -1.93 -0.53 -0.53; Si(s) 0.56 -1.63 0.15; Mo(s) -1.41 2.19 -1.52; Si(s) 0.68 3.11 0.19; Mo(s) -3.42 3.66 -1.59; Si(s) -3.56 1.40 0.18; Mo(s) -1.00 5.00 -0.69; Si(s) -3.70 5.77 0.21; Mo(s) -5.50 5.07 -1.60; Mo(s) -5.83 2.43 -0.53"}}, "run_times": ["a search for a fragment's poses with the learned potential PET-MAD (78 atoms): 517 s on 16 vCPUs (AMD EPYC).", "a search for a step's saddles with the learned potential PET-MAD (78 atoms): 427 s on 16 vCPUs (AMD EPYC).", "rev-vdW-DF2 search for a saddle and its ends in our DFT code, with the learned potential PET-MAD choosing the steps (78 atoms): 1,062 s on 16 vCPUs (Intel Xeon).", "rev-vdW-DF2 relaxation of a slab in our DFT code (72 atoms): 31 s on 16 vCPUs (AMD EPYC).", "rev-vdW-DF2 single point on a slab in our DFT code, with a search for lower electronic states, 3 runs (72 to 78 atoms): 20 to 358 s each on 16 vCPUs (AMD EPYC).", "r²SCAN+rVV10 single point on a slab in our DFT code, with a search for lower electronic states, 2 runs (72 to 78 atoms): 105 to 467 s each on 16 vCPUs (AMD EPYC, Intel Xeon).", "optB88-vdW single point on a slab in our DFT code, with a search for lower electronic states, 2 runs (72 to 78 atoms): 49 to 169 s each on 16 vCPUs (AMD EPYC, Intel Xeon).", "RPBE single point on a slab in our DFT code, with a search for lower electronic states, 2 runs (72 to 78 atoms): 42 to 53 s each on 16 vCPUs (AMD EPYC).", "searches for saddles and their ends with a learned potential, and not DFT (78 atoms): 21 s on one shared H100.", "rev-vdW-DF2 force constants of an adsorbate by finite differences in our DFT code (78 atoms): 1,024 s on 16 vCPUs (Intel Xeon)."]}